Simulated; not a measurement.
{"formula": "Na2HAt", "space_group": "P4/nmm", "property": "refractive index and optical absorption", "method": {"name": "r²SCAN by independent particles, moved to HSE06's gap, without excitons, local fields, phonons or spin–orbit coupling", "program": "dft", "known_error": "In our tests on 54 crystals with direct gaps over 1.2 eV, it missed the refractive index measured below the gap by 3% on average, while Abbe numbers were about a quarter too high, and absorption near the edge was often only half the measured."}, "notes": ["If p, d or f levels of At form a band edge, spin–orbit coupling mixes them, which can shrink the spread between polarisations.", "The onsets rest on HSE06's gap, which is too narrow in such halides, and leave out excitons, which lower a real edge and so take back part of that error. In our tests on five, that gap lay from 1.5 eV under the measured edge of absorption to 0.3 above it.", "The remaining notes are on the crystal's structure and ground state.", "Nearly all the compounds of At from which the hull is built are copies of like elements' compounds, so a missing competing phase is likelier than usual.", "Spin–orbit coupling, left out unless a result names it, is strong in At. In our r²SCAN tests it raised four astatides' formation energies by 0.2 eV per At atom, lowered KAtF₄'s by as much, and narrowed the astatides' gaps by up to 0.9 eV.", "The gap in r²SCAN is typically 20 to 30% too narrow, by our tests.", "With spin–orbit coupling a gap in r²SCAN is usually too narrow, so it needn't be nearer the real one than the gap without."], "caution": "Some of these results are doubtful; see the notes after them.", "values": {"refractive_index_at_long_wavelengths": 1.9, "electronic_permittivity": 3.61, "refractive_index_at_589_nm": 1.97, "refractive_index_at_589_nm_by_polarisation": {"across c": 1.97, "along c": 1.98}, "birefringence_at_long_wavelengths": 0.004, "birefringence_at_589_nm": 0.008, "abbe_number": 17, "onset_of_direct_absorption_at_1_per_μm_eV": 4.0, "onset_above_band_gap_eV": 0.03, "onset_of_direct_absorption_at_10_per_μm_eV": 4.57, "direct_absorption_at_589_nm_per_μm": 0, "efficiency_of_an_ideal_solar_cell_0.5_μm_thick_by_direct_absorption_percent": 0.0}, "structure": {"origin_choice": 2, "cell": {"a": 4.625, "c": 9.348}, "sites": [["Na", "2a", 0.75, 0.25, 0], ["Na", "2c", 0.25, 0.25, 0.3191], ["H", "2c", 0.25, 0.25, 0.0738], ["At", "2c", 0.25, 0.25, 0.6786]], "relaxed_in": "r²SCAN", "starting_structure": "a guess, made by putting other elements into another crystal's structure, with its cell estimated from like compounds, by learned potentials and a fit to DFT's volumes"}, "ground_state": {"method": "r²SCAN", "program": "dft", "energy_above_hull_meV_per_atom": 20, "magnetic_order": "none"}, "notes_on_the_results": {"notes": ["Every transition is moved up by 0.24 eV, which makes the least direct gap 3.97 eV, as in HSE06. That is also its band gap.", "The transition across r²SCAN's least direct gap, at Z, is allowed: its Kane energy 2|p|²/m is 3.60 eV, as a mean over polarisations (0.00 across c and 11 along c).", "Some polarisation reaches 1 per μm at 3.97 eV, and at 4.24 eV all of them do, a spread of 0.27 eV. By axis, it is first reached at 4.24 eV across c and 3.97 eV along c.", "Up to 11 eV, the mean ε₂, smoothed by 0.1 eV, has peaks of 8.6 at 6.2 eV and 6.4 at 7.5 eV.", "Spin–orbit coupling, which is left out, narrows the least direct gap by 0.66 eV, and may move the onsets by as much."]}, "run_times": {"this_property": ["HSE06 single point with band energies (8 atoms, 32 k-points, bands at 1 k-point): 8 s on 16 vCPUs (Intel Xeon).", "r²SCAN single point with independent-particle optics, 2 runs (8 atoms, 72 k-points): 17 s (1 k-point for the optics, 19 empty bands) and 1.8 min (37 empty bands, k·p interpolation between the k-points) on 4 vCPUs (Intel Xeon).", "Together these used 10 vCPU-minutes."]}}